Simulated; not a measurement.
{"formula": "Rb6TiF12", "space_group": "R-3", "property": "band gap", "method": {"name": "HSE06, without phonons or spin–orbit coupling", "program": "dft", "known_error": "In our tests HSE06 and r²SCAN disagreed on which magnets are half-metals, as on Co₂MnSi and Co₂FeSi, and we have no test of one spin's gap against measurement."}, "notes": ["HSE06 exaggerates a metal's splitting of the spins, and can make a half-metal of one that really has no such gap, or no moments.", "The calculation keeps the crystal's symmetry, so it could miss a gap that needs orbitals or charges to order, or atoms to pair.", "The remaining notes are on the crystal's structure and ground state.", "r²SCAN can give a metal moments that are too large, or that the real one lacks, and can choose the wrong order."], "caution": "The crystal's structure or ground state is in some doubt; see the notes after the results.", "values": {"band_gap_eV": 0.0, "gap_of_one_spin_eV": 6.73, "sizes_of_the_largest_moments_within_atomic_spheres_μB": {"F": 0.34}}, "structure": {"cell": {"a": 11.441, "c": 10.827}, "sites": [["Rb", "18f", 0.0679, 0.4808, 0.3221], ["Ti", "3a", 0, 0, 0], ["F", "18f", 0.0388, 0.1509, 0.902], ["F", "18f", 0.0789, 0.2583, 0.3989]], "relaxed_in": "r²SCAN", "starting_structure": "a calculated one from the Alexandria database"}, "ground_state": {"method": "r²SCAN", "program": "dft", "energy_above_hull_meV_per_atom": 75, "band_gap_eV": 0.0, "magnetic_order": "ferromagnetic", "kind_of_order_is_decided_in_this_method": false}, "notes_on_the_results": {"notes": ["It is a half-metal in HSE06: the majority spin has a gap of 6.73 eV, with the Fermi level about 2.8 eV above the gap's lower edge.", "In r²SCAN it is a half-metal too.", "The remaining notes are on the crystal's structure and ground state.", "The magnetic order is undecided, since the lowest states are too close to rank with confidence.", "The ground state's Fermi level lies less than 0.1 eV above a gap of about 1.1 eV, with 1 electron between them for every 19 atoms, and less than 0.1 eV below a gap of about 3.4 eV, with 2 holes between them for every 19 atoms. The crystal's carriers and moments are those of holes in its anions' p bands. A functional without exact exchange spreads such holes too far, and so can a hybrid on the same symmetric structure. A real crystal would probably trap them, on single anions or in bonds between two, and not be a magnetic metal."]}, "run_times": {"this_property": ["HSE06 single point with band energies (19 atoms, 54 k-points, bands at 5 k-points, spin-polarised): 4.1 min on 16 vCPUs (Intel Xeon).", "PBEsol+U single point (19 atoms, 2×2×2 k-mesh, spin-polarised): 13 s on 4 vCPUs (Intel Xeon).", "HSE06 single point (19 atoms, 54 k-points, spin-polarised): 81 s on 16 vCPUs (Intel Xeon).", "Together these used 89 vCPU-minutes."]}}